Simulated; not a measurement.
{"formula": "KVOF4", "space_group": "P2_1/c", "property": "large polarons", "method": {"name": "r²SCAN, by Fröhlich's model and Feynman's solution of it, from the band masses, the Born charges and the vibrations at Γ", "program": "dft", "known_error": "In our tests on six simple semiconductors and halides, the electrons' coupling lay within 20% of the value that follows from measurements in five (listed by Devreese, arXiv:cond-mat/0004497) and was half of it in CuCl (whose measured phonon we took from memory), and holes, edges of d or f bands and compounds of Pb, Bi or Po weren't tested."}, "notes": ["Masses are in electron masses, at the polar phonons' energy from each band edge, and α is the Fröhlich coupling. The model leaves out short-range forces, which can trap a carrier whatever its α.", "Here k is in the reciprocal vectors of the cell that is given.", "The remaining notes are on the crystal's structure and ground state.", "In a chromate or an alkali metal's vanadate, the gap in r²SCAN can be too wide, as four were by 15 to 23% in our tests."], "values": {"electron_frohlich_coupling": null, "electron_polaron_binding_meV": null, "electron_polaron_mass_m_e": null, "hole_frohlich_coupling": 20.6, "hole_polaron_binding_meV": null, "hole_polaron_mass_m_e": null, "mean_longitudinal_polar_phonon_meV": 33}, "structure": {"cell": {"a": 5.516, "b": 13.474, "c": 5.453, "beta": 95.6}, "sites": [["K", "4e", 0.2284, 0.1196, 0.0134], ["V", "4e", 0.2924, 0.6452, 0.977], ["O", "4e", 0.2122, 0.5837, 0.2001], ["F", "4e", 0.0261, 0.7181, 0.8822], ["F", "4e", 0.2108, 0.5639, 0.7185], ["F", "4e", 0.396, 0.1078, 0.5322], ["F", "4e", 0.4226, 0.7434, 0.6424]], "relaxed_in": "r²SCAN", "starting_structure": "a calculated one from the Materials Project"}, "ground_state": {"method": "r²SCAN", "program": "dft", "energy_above_hull_meV_per_atom": 0, "magnetic_order": "none"}, "notes_on_the_results": {"notes": ["ε∞ is 2.35 and ε₀ is 6.98, and 1/ε∞ − 1/ε₀, as a mean over directions, is 0.283. The longitudinal polar modes that screen most lie between 11 and 90 meV. One mean stands for them only roughly.", "Electrons, at the zone-boundary point k = (0.5, 0, 0): by our interpolation, one of their bands is flat, or curves the other way, in some direction, so no mass is given, and the model isn't applied.", "Holes, at the zone-boundary point k = (0.5, 0, 0): the conductivity mass is 8.8, and α uses ⟨√m⟩² = 11. Summed over the polar modes, α is 20.56, and with a mean phonon of 33 meV the length √(ħ/2mω) is 3.3 Å. The polaron is bound by 1560 meV, and its mass is 49000. With the band's anisotropy, the coupling adds to the polaron's mass, to first order, as α = 27.26 would in a round band. By direction and band, the masses run from about 3.6 to 180 or more, so one mass stands for them only roughly. The polaron's binding and mass count as no value, since so strongly coupled a carrier may well trap itself and hop, which a large polaron's model doesn't describe. Many carriers would lie further from the edge than the band was followed, so the conductivity mass and the polaron's mass are rough.", "Each band within 0.12 eV of an edge is calculated out to 0.4 Å⁻¹ from it, and interpolated smoothly between the calculated directions. The conductivity mass is from the carriers' mean squared speed in those bands, by Boltzmann's weights. Their kT is set to two fifths of the phonons' energy, so that a parabolic band's current would be carried at that energy.", "For the coupling and the range of masses, a band is taken as a parabola in each direction, which understates α and the polaron's mass where it flattens further out. Where it doesn't reach the phonons' energy, the parabola is fitted where it comes nearest to that, and is rough. In the coupling, a split-off band counts by its Boltzmann factor at 300 K, or is left out if it's over 0.04 eV away and flat in some direction. A polaron's mass is the conductivity mass times the factor that Feynman's whole solution gives for the ellipsoid that best fits its band."]}, "run_times": {"this_property": ["r²SCAN DFPT Γ-point phonons, permittivity and Born charges with their ground state (28 atoms, 24 k-points, further k-points of its own for the field's response): 48 s on 16 vCPUs (AMD EPYC).", "r²SCAN single point with band energies (28 atoms, 24 k-points, bands at 105 k-points): 33 s on 16 vCPUs (Intel Xeon).", "Together these used 22 vCPU-minutes."]}}